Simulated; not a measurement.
{"formula": "ZnSc2O4", "space_group": "Fd-3m", "property": "shifts of the vibrations at Γ with pressure", "method": {"name": "harmonic modes at Γ, from force constants by perturbation theory in r²SCAN, in cells with 2% less and more volume, with the shape and atoms relaxed", "program": "The DFT code, with our own scripts for the modes and their slopes", "known_error": "In our tests on 14 insulators without moments, half of 62 measured slopes, all under 10 cm⁻¹ per GPa, were met within 0.4, and nine in ten within 1.1."}, "notes": ["A Grüneisen parameter is −d ln ν/d ln V, and a slope is that times the frequency over the bulk modulus, both at zero pressure and 0 K.", "In our tests, two codes' Grüneisen parameters differed by up to 0.15 for lines above 170 cm⁻¹, and mostly by up to 0.4 for those from 90 to 150, and none under 90 was compared. For a line near 90 cm⁻¹ that pressure softens fast, they were −5.9 and −4.4.", "Polar modes are taken at their transverse frequencies.", "The remaining notes are on the crystal's structure and ground state.", "The gap in r²SCAN is typically 20 to 30% too narrow, by our tests."], "structure": {"origin_choice": 2, "cell": {"a": 8.727}, "sites": [["Zn", "8a", 0.125, 0.125, 0.125], ["Sc", "16d", 0.5, 0.5, 0.5], ["O", "32e", 0.2587, 0.2587, 0.2587]], "relaxed_in": "r²SCAN", "starting_structure": "a calculated one from the Open Quantum Materials Database"}, "values": {"highest_mode_slope_cm-1_per_GPa": 5.2, "highest_mode_gruneisen_parameter": 1.36, "least_gruneisen_parameter_of_modes_from_50_cm-1": -1.1, "modes": [{"frequency_cm-1": 117, "symmetry": "T2u", "allowed_in": "neither Raman nor infrared", "gruneisen_parameter": -1.1, "slope_cm-1_per_GPa": -0.7, "kinetic_energy_and_motion": "Sc 88%"}, {"frequency_cm-1": 169, "symmetry": "T2g", "allowed_in": "Raman", "gruneisen_parameter": 1.6, "slope_cm-1_per_GPa": 1.6, "kinetic_energy_and_motion": "Zn 98%"}, {"frequency_cm-1": 179, "symmetry": "T1u", "allowed_in": "infrared", "gruneisen_parameter": 1.58, "slope_cm-1_per_GPa": 1.7, "kinetic_energy_and_motion": "Zn 63%, Sc 24%"}, {"frequency_cm-1": 271, "symmetry": "Eu", "allowed_in": "neither Raman nor infrared", "gruneisen_parameter": 1.36, "slope_cm-1_per_GPa": 2.2, "kinetic_energy_and_motion": "Sc 100%"}, {"frequency_cm-1": 333, "symmetry": "T1u", "allowed_in": "infrared", "gruneisen_parameter": 2.18, "slope_cm-1_per_GPa": 4.4, "kinetic_energy_and_motion": "Sc 50%, O 48%; stretches Sc–O"}, {"frequency_cm-1": 364, "symmetry": "T2u", "allowed_in": "neither Raman nor infrared", "gruneisen_parameter": 1.72, "slope_cm-1_per_GPa": 3.8, "kinetic_energy_and_motion": "O 88%; stretches Sc–O"}, {"frequency_cm-1": 372, "symmetry": "T1u", "allowed_in": "infrared", "gruneisen_parameter": 1.22, "slope_cm-1_per_GPa": 2.7, "kinetic_energy_and_motion": "O 57%, Sc 37%"}, {"frequency_cm-1": 373, "symmetry": "T1g", "allowed_in": "neither Raman nor infrared", "gruneisen_parameter": 1.27, "slope_cm-1_per_GPa": 2.9, "kinetic_energy_and_motion": "O 100%; stretches Sc–O"}, {"frequency_cm-1": 387, "symmetry": "Eg", "allowed_in": "Raman", "gruneisen_parameter": 1.1, "slope_cm-1_per_GPa": 2.6, "kinetic_energy_and_motion": "O 100%; stretches Sc–O"}, {"frequency_cm-1": 429, "symmetry": "T2g", "allowed_in": "Raman", "gruneisen_parameter": 2.3, "slope_cm-1_per_GPa": 6.0, "kinetic_energy_and_motion": "O 98%; stretches Zn–O and Sc–O"}, {"frequency_cm-1": 456, "symmetry": "Eu", "allowed_in": "neither Raman nor infrared", "gruneisen_parameter": 0.96, "slope_cm-1_per_GPa": 2.6, "kinetic_energy_and_motion": "O 100%; stretches Sc–O"}, {"frequency_cm-1": 495, "symmetry": "T1u", "allowed_in": "infrared", "gruneisen_parameter": 1.75, "slope_cm-1_per_GPa": 5.2, "kinetic_energy_and_motion": "O 53%, Sc 47%; stretches Sc–O"}, {"frequency_cm-1": 518, "symmetry": "A2u", "allowed_in": "neither Raman nor infrared", "gruneisen_parameter": 0.71, "slope_cm-1_per_GPa": 2.2, "kinetic_energy_and_motion": "Sc 80%, O 20%"}, {"frequency_cm-1": 566, "symmetry": "T2g", "allowed_in": "Raman", "gruneisen_parameter": 0.98, "slope_cm-1_per_GPa": 3.4, "kinetic_energy_and_motion": "O 100%; stretches Sc–O"}, {"frequency_cm-1": 588, "symmetry": "A2u", "allowed_in": "neither Raman nor infrared", "gruneisen_parameter": 1.74, "slope_cm-1_per_GPa": 6.2, "kinetic_energy_and_motion": "O 80%, Sc 20%; stretches Sc–O"}, {"frequency_cm-1": 633, "symmetry": "A1g", "allowed_in": "Raman", "gruneisen_parameter": 1.36, "slope_cm-1_per_GPa": 5.2, "kinetic_energy_and_motion": "O 100%; stretches Zn–O and Sc–O"}], "bulk_modulus_GPa": 165}, "ground_state": {"method": "r²SCAN", "program": "dft", "energy_above_hull_meV_per_atom": 41, "magnetic_order": "none"}, "notes_on_the_results": {"notes": ["A separate calculation of its harmonic spectrum, by frozen waves, found no imaginary mode at its own wavevectors."]}, "run_times": {"this_property": ["r²SCAN relaxation in a fixed cell, 3 runs (14 atoms, 6×6×6 k-mesh): from 10 s (1 step) to 14 s (3 steps) on 4 vCPUs (AMD EPYC), summing to 38 s.", "r²SCAN DFPT Γ-point phonons with their ground state, 3 runs (14 atoms, 4×4×4 k-mesh): 16 to 36 s each on 16 vCPUs, summing to 72 s.", "Together these used 22 vCPU-minutes."]}}